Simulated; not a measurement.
{"formula": "VPd6Sb", "space_group": "P4/mmm", "property": "Mössbauer parameters", "of": {"nucleus": "121Sb"}, "method": {"name": "r²SCAN", "program": "dft", "known_error": "In our tests its isomer shifts missed 16 measured ones by 0.5 mm/s on average, and its quadrupole couplings missed 83 measured ones of various elements, three of them Sb's, by 10% in the median."}, "notes": ["The parameters are for atoms at rest. Velocities are for the γ ray of 37.13 keV. The coupling is eQVzz, for the ground level's tabulated quadrupole moment Q of −543 mb (Stone, IAEA, INDC(NDS)-0833, 2021).", "The hyperfine field rests on the calculated magnetic order, leaves out its orbital and dipolar parts, and isn't given as a value. At Sb in Pd₂MnSb it was 15% too large (Phys. Rev. C 13, OSTI 7362589).", "The isomer shift is against InSb, from the density at the nucleus by a straight line that is fitted to the measured shifts of 16 sites. In our tests that line put InSb itself at +0.47 mm/s, and not at zero. How well it ranks similar crystals hasn't been tested.", "Spin–orbit coupling is left out, which can move the gradients at and beside Sb. In our tests it moved some heavy elements' by next to nothing, and Bi's in Bi₂Se₃ by over half.", "The gradients are those of the magnetic state, whose order, uneven filling of the orbitals or slight distortion can give a site a gradient or an asymmetry that the structure's symmetry forbids.", "The remaining notes are on the crystal's structure and ground state.", "r²SCAN can give a metal moments that are too large, or that the real one lacks, and can choose the wrong order."], "caution": "Some of these results are doubtful; see the notes after them.", "values": {"sites": {"Sb": {"isomer_shift_mm_per_s": 0.54, "quadrupole_coupling_mm_per_s": -0.56, "Vzz_1e21_V_per_m2": 1.27, "asymmetry": 0, "Vzz_axis": "along c", "contact_hyperfine_field_T": null}}}, "structure": {"cell": {"a": 3.954, "c": 7.893}, "sites": [["V", "1a", 0, 0, 0], ["Pd", "1c", 0.5, 0.5, 0], ["Pd", "1d", 0.5, 0.5, 0.5], ["Pd", "4i", 0, 0.5, 0.24], ["Sb", "1b", 0, 0, 0.5]], "relaxed_in": "r²SCAN", "starting_structure": "a calculated one from the Alexandria database"}, "ground_state": {"method": "r²SCAN", "program": "dft", "energy_above_hull_meV_per_atom": 27, "magnetic_order": "antiferromagnetic"}, "notes_on_the_results": {"notes": ["At Sb, a coarser mesh of k-points changes the quadrupole coupling by 0.04 mm/s.", "At Sb the calculation gives a contact hyperfine field of size 33.4 T.", "By Löwdin's projections, Sb's valence shell holds 1.62 s and 3.18 p electrons, of which the p orbital along the axis of Vzz holds 1.07 electrons, and the two across it 1.06 each on average. These counts move charge from anions to cations, so they compare only between sites with like neighbours, and to about 0.03 electron. In our tests an imbalance of under 0.2 electron followed the gradient poorly. In a few test crystals an s electron was worth about −19 mm/s of shift, and a p electron +1."]}, "run_times": {"this_property": ["r²SCAN single point with electric field gradients, 2 runs (16 atoms, spin-polarised): 55 s (392 k-points) and 2.0 min (768 k-points) on 16 vCPUs (AMD EPYC).", "r²SCAN single point (16 atoms, 392 k-points, spin-polarised): 84 s on 16 vCPUs (AMD EPYC).", "Together these used 69 vCPU-minutes."]}}